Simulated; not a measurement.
{"formula": "As2O5", "space_group": "P2_12_12_1", "property": "Seebeck coefficient against doping and temperature", "of": {"carriers": "electrons"}, "method": {"name": "Boltzmann equation at a constant relaxation time, on r²SCAN's bands with spin–orbit coupling", "program": "The DFT code and BoltzTraP2 26.3.1", "known_error": "In our only tests with gaps over 1 eV in r²SCAN, on three oxides and TiCoSb, whose gaps reach 2.2 eV, it fell short of all 14 measured coefficients, typically by a third. Our checks add no k-points between the lines that a note describes, so a value can occasionally be off by several times what they show, above all where many bands cross near an edge, as in a supercell."}, "notes": ["Each mass is that of one parabolic band with as many electrons and the same conductivity or Seebeck coefficient.", "The values without an axis are for grains of all orientations side by side.", "While one sign of carrier conducts, the coefficient depends on how the relaxation time changes with energy, and not on its length. The second set of values has scattering in proportion to the density of states, which in doped crystals missed measurements by more, nearly always falling short, and sometimes had the wrong sign.", "The highest power factor is sought among the dopings of 10¹⁷ to 10²¹ per cm³ that give the coefficient the carriers' own sign, and leave the Fermi level within 0.5 eV of the gap.", "Doping only moves the Fermi level in the static crystal's bands, which is crude at 10²¹ per cm³. Phonon drag and polarons are left out, and whether the crystal can be so doped or so heated isn't calculated.", "The remaining notes are on the crystal's structure and ground state.", "The gap in r²SCAN is typically 20 to 30% too narrow, by our tests."], "values": {"net_doping_per_cm3": [1e+18, 1e+19, 1e+20, 1e+21], "seebeck_coefficient_microvolt_per_K": {"300 K": [-380, -191, -58, null], "600 K": [-470, -275, -108, null], "900 K": [-524, -328, -148, null]}, "seebeck_coefficient_with_scattering_by_density_of_states_microvolt_per_K": {"300 K": [-334, -151, -35, null], "600 K": [-422, -229, -71, null], "900 K": [-473, -277, -104, null]}, "seebeck_coefficient_by_axis_microvolt_per_K": {"a": {"300 K": [-379, -191, -58, null], "600 K": [-470, -275, -108, null], "900 K": [-524, -328, -148, null]}, "b": {"300 K": [null, null, -58, null], "600 K": [-470, -275, -108, null], "900 K": [-524, -327, -148, null]}, "c": {"300 K": [-380, null, -58, null], "600 K": [-470, -276, -108, null], "900 K": [-524, -328, -149, null]}}, "conductivity_over_relaxation_time_1e18_per_ohm_m_s": {"300 K": [0.067, 0.66, 6.2, null], "600 K": [0.065, 0.64, 6.1, null], "900 K": [0.062, 0.62, 5.9, null]}, "conductivity_over_relaxation_time_by_axis_1e18_per_ohm_m_s": {"a": {"300 K": [0.073, 0.73, 6.8, null], "600 K": [0.071, 0.7, 6.7, null], "900 K": [0.068, 0.68, 6.5, null]}, "b": {"300 K": [null, null, 5.8, null], "600 K": [0.06, 0.6, 5.7, null], "900 K": [0.058, 0.57, 5.5, null]}, "c": {"300 K": [0.065, null, 6.1, null], "600 K": [0.063, 0.63, 6.0, null], "900 K": [0.061, 0.61, 5.8, null]}}, "fermi_level_above_the_conduction_band_bottom_eV": {"300 K": [-0.05, 0.02, 0.18, null], "600 K": [-0.15, -0.02, 0.17, null], "900 K": [-0.28, -0.09, 0.15, null]}, "conductivity_mass_in_electron_masses": {"300 K": [0.42, 0.42, 0.45, null], "600 K": [0.44, 0.44, 0.46, null], "900 K": [0.45, 0.45, 0.47, null]}, "seebeck_mass_in_electron_masses": {"300 K": [0.41, 0.41, 0.42, null], "600 K": [0.42, 0.42, 0.43, null], "900 K": [0.42, 0.42, 0.43, null]}, "highest_power_factor_over_relaxation_time_1e10_W_per_m_K2_s": {"300 K": null, "600 K": 7.3, "900 K": 13}, "doping_at_that_power_factor_per_cm3": {"300 K": null, "600 K": 7e+19, "900 K": 1e+20}, "seebeck_coefficient_at_that_power_factor_microvolt_per_K": {"300 K": null, "600 K": -134, "900 K": -136}, "gap_of_these_bands_eV": 2.52}, "structure": {"cell": {"a": 4.643, "b": 8.49, "c": 8.692}, "sites": [["As", "4a", 0.1156, 0.0326, 0.284], ["As", "4a", 0.1221, 0.6528, 0.902], ["O", "4a", 0.0492, 0.0049, 0.4748], ["O", "4a", 0.0965, 0.3161, 0.5408], ["O", "4a", 0.1392, 0.1088, 0.7538], ["O", "4a", 0.1755, 0.52, 0.3306], ["O", "4a", 0.2109, 0.2233, 0.2525]], "relaxed_in": "r²SCAN", "starting_structure": "a measured one from the Crystallography Open Database"}, "ground_state": {"method": "r²SCAN", "program": "dft", "energy_above_hull_meV_per_atom": 0, "magnetic_order": "none"}, "notes_on_the_results": {"notes": ["The bands have a gap of 2.52 eV, against a gap of 2.52 eV without spin–orbit coupling.", "Within 0.3 eV of their bottom, the conduction bands have minima at Γ (one valley).", "The sums count the calculated bands' states within 1.2 eV of the band edges, with BoltzTraP2's limit on the Fermi function's argument (fd._FD_XMAX) set to 60. For the second set, our script finds the mean squared velocity at each energy in bins of 0.005 meV, on up to eight randomly shifted k-meshes.", "BoltzTraP2 interpolated the bands from 246 k-points that symmetry leaves distinct, and misses further points near the edges by about 1 meV. The crystal's lattice planes lie up to 8.7 Å apart, so each k-point near a band edge was put on a line of 12 across the zone, at right angles to those planes. As a check, the sums were repeated with lines of half as many, and with a Fourier series that is smoother from one line to the next, each time with other random shifts. That changes the given tables of Seebeck coefficients and conductivities by 5% or less, with a coefficient's size taken as at least 86 μV/K and at most 500. Any that it changes by over 5%, or doesn't give, is null, as is an axis's coefficient wherever its conductivity is. So is any mass or power factor that rests on one, or itself changes by over 10%, or whose best doping isn't settled.", "A Seebeck coefficient is also null where the Fermi level would lie over 0.5 eV beyond the gap, which wasn't calculated."]}, "run_times": {"this_property": ["r²SCAN+SOC single point with band energies, 3 runs (28 atoms, 45 k-points): from 35 s (bands at 28 k-points) to 83 s (bands at 49 k-points) on 16 vCPUs (AMD EPYC), summing to 2.7 min.", "r²SCAN+SOC single point with band energies (28 atoms, 45 k-points, bands at 170 k-points): 7.4 min on 16 vCPUs (Intel Xeon).", "BoltzTraP2, band interpolation and Boltzmann transport, 3 runs (28 atoms, 28 bands): from 23 s (246 irreducible k-points) to 26 s (176 irreducible k-points) on 4 vCPUs (Intel Xeon), summing to 73 s.", "BoltzTraP2, band interpolation and search for valleys (28 atoms, 28 bands, 82 irreducible k-points): 2 s on 4 vCPUs (AMD EPYC).", "Together these used 2.8 vCPU-hours."]}}